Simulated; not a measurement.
{"formula": "Sr2SiO4", "space_group": "Fddd", "property": "Seebeck coefficient against doping and temperature", "of": {"carriers": "holes"}, "method": {"name": "Boltzmann equation at a constant relaxation time, on r²SCAN's bands with spin–orbit coupling", "program": "The DFT code and BoltzTraP2 26.3.1", "known_error": "In our only tests with gaps over 1 eV in r²SCAN, on three oxides and TiCoSb, whose gaps reach 2.2 eV, it fell short of all 14 measured coefficients, typically by a third."}, "notes": ["BoltzTraP2 interpolated the bands from 194 k-points that symmetry leaves distinct, and misses further points near the edges by about 1 meV.", "Each mass is that of one parabolic band with as many holes and the same conductivity or Seebeck coefficient.", "The values without an axis are for grains of all orientations side by side.", "While one sign of carrier conducts, the coefficient depends on how the relaxation time changes with energy, and not on its length. The second set of values has scattering in proportion to the density of states, which in doped crystals missed measurements by more, nearly always falling short, and sometimes had the wrong sign.", "Doping only moves the Fermi level in the static crystal's bands, which is crude at 10²¹ per cm³. Phonon drag and polarons are left out, and whether the crystal can be so doped or so heated isn't calculated.", "The remaining notes are on the crystal's structure and ground state.", "The gap in r²SCAN is typically 20 to 30% too narrow, by our tests."], "caution": "Some of these results are doubtful; see the notes after them.", "structure": {"origin_choice": 2, "cell": {"a": 6.404, "b": 10.188, "c": 12.957}, "sites": [["Sr", "16f", 0.125, 0.4396, 0.125], ["Si", "8a", 0.125, 0.125, 0.125], ["O", "32h", 0.026, 0.2762, 0.4422]], "relaxed_in": "r²SCAN", "starting_structure": "a calculated one from the Open Quantum Materials Database"}, "values": {"net_doping_per_cm3": [1e+18, 1e+19, 1e+20, 1e+21], "seebeck_coefficient_microvolt_per_K": {"300 K": [706, 508, 312, 132], "600 K": [774, 576, 378, 181], "900 K": [812, 613, 415, 218]}, "seebeck_coefficient_with_scattering_by_density_of_states_microvolt_per_K": {"300 K": [627, 430, 238, 85], "600 K": [728, 530, 333, 146], "900 K": [775, 577, 379, 184]}, "seebeck_coefficient_by_axis_microvolt_per_K": {"a": {"300 K": [700, 502, 306, 126], "600 K": [767, 569, 371, 174], "900 K": [806, 608, 410, 212]}, "b": {"300 K": [709, 511, 315, 134], "600 K": [777, 578, 380, 184], "900 K": [812, 614, 416, 218]}, "c": {"300 K": [708, 510, 315, 135], "600 K": [777, 579, 381, 184], "900 K": [816, 618, 420, 222]}}, "conductivity_over_relaxation_time_1e18_per_ohm_m_s": {"300 K": [0.011, 0.11, 1.0, 9.3], "600 K": [0.0075, 0.075, 0.75, 6.7], "900 K": [0.0053, 0.053, 0.53, 4.9]}, "conductivity_over_relaxation_time_by_axis_1e18_per_ohm_m_s": {"a": {"300 K": [0.0092, 0.092, 0.91, 7.8], "600 K": [0.0062, 0.062, 0.61, 5.4], "900 K": [0.0043, 0.043, 0.42, 3.8]}, "b": {"300 K": [0.014, 0.14, 1.3, 12], "600 K": [0.0099, 0.099, 0.98, 8.9], "900 K": [0.0071, 0.071, 0.7, 6.5]}, "c": {"300 K": [0.0089, 0.088, 0.87, 7.8], "600 K": [0.0065, 0.065, 0.64, 5.8], "900 K": [0.0047, 0.047, 0.46, 4.3]}}, "fermi_level_below_the_valence_band_top_eV": {"300 K": [-0.14, -0.08, -0.02, 0.06], "600 K": [-0.36, -0.24, -0.12, 0.02], "900 K": [-0.59, -0.41, -0.23, -0.04]}, "conductivity_mass_in_electron_masses": {"300 K": [2.7, 2.7, 2.7, 3.0], "600 K": [3.7, 3.7, 3.8, 4.2], "900 K": [5.3, 5.3, 5.3, 5.8]}, "seebeck_mass_in_electron_masses": {"300 K": [5.2, 5.2, 5.2, 5.1], "600 K": [4.4, 4.4, 4.4, 4.1], "900 K": [3.9, 3.9, 3.9, 3.7]}, "highest_power_factor_over_relaxation_time_1e10_W_per_m_K2_s": {"300 K": 17, "600 K": 22, "900 K": 23}, "doping_at_that_power_factor_per_cm3": {"300 K": 7e+20, "600 K": 9e+20, "900 K": 1e+21}, "seebeck_coefficient_at_that_power_factor_microvolt_per_K": {"300 K": 163, "600 K": 188, "900 K": 218}, "gap_of_these_bands_eV": 4.65}, "ground_state": {"method": "r²SCAN", "program": "dft", "energy_above_hull_meV_per_atom": 53, "magnetic_order": "none"}, "notes_on_the_results": {"notes": ["The bands have a gap of 4.65 eV, against a gap of 4.65 eV without spin–orbit coupling.", "Within 0.3 eV of their top, the valence bands have maxima at a point near k = (0.58, 0, 0) (2 valleys), at a point near k = (0, 0.64, 0) (2 valleys, 0.02 eV lower) and at the zone-boundary point k = (0.5, 0.5, 0.5) (one valley, 0.27 eV lower). Here k is in the reciprocal axes of the conventional cell. Valleys with a barrier of under 15 meV between them count as one.", "The highest power factor is sought among the dopings of 10¹⁷ to 10²¹ per cm³ that give the coefficient the carriers' own sign, and leave the Fermi level within 0.5 eV of the gap. At 900 K it is still rising at one of those limits.", "The remaining notes are on the crystal's structure and ground state.", "The crystal lies 53 meV per atom above another structure of this formula, one from the Materials Project in space group P2_1/c."]}, "run_times": {"this_property": ["r²SCAN+SOC single point with band energies, 3 runs (14 atoms, 45 k-points): from 14 s (bands at 42 k-points) to 29 s (bands at 149 k-points) on 16 vCPUs (AMD EPYC), summing to 57 s.", "BoltzTraP2, band interpolation and Boltzmann transport (14 atoms, 10 bands, 194 irreducible k-points): 4 s on 4 vCPUs (AMD EPYC).", "BoltzTraP2, band interpolation and search for valleys (14 atoms, 10 bands, 194 irreducible k-points): 3 s on 4 vCPUs (AMD EPYC).", "Together these used 16 vCPU-minutes."]}}